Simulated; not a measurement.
{"formula": "Ta3N5", "space_group": "Cmcm", "property": "the optical frequencies, with the atoms that move in each", "method": {"name": "lattice dynamics at Γ, starting from the crystal as relaxed in B3LYP", "program": "our DFT code", "run_in": "B3LYP", "as_run": ["Our DFT code calculated the vibrations at Γ by perturbation theory in B3LYP, for the relaxed crystal. The force constants come from a coarser k-mesh than usual, and are corrected by the change that r²SCAN shows between the two."], "in_general": "The harmonic frequencies at the zone centre of the primitive cell are calculated in the ground state's own method and magnetic order, for a metal or an insulator. They leave out the longitudinal shift, anharmonicity and the rest of the zone, so they can't show that a crystal is stable. Against 15 or more crystals' measurements, r²SCAN's and HSE06's highest frequency was typically 2 or 3% off, more if soft. Our DFT code gives the force constants, or VASP the forces on displaced atoms, from which our own scripts take them. The scripts impose the crystal's symmetry and the acoustic sum rule, and find the modes."}, "notes": ["Our DFT code calculated the vibrations at Γ by perturbation theory in B3LYP, for the relaxed crystal. The force constants come from a coarser k-mesh than usual, and are corrected by the change that r²SCAN shows between the two."], "structure": {"cell": {"a": 3.886, "b": 10.337, "c": 10.39}, "sites": [["Ta", "4c", 0, 0.1954, 0.25], ["Ta", "8f", 0, 0.133, 0.5604], ["N", "4c", 0, 0.7624, 0.25], ["N", "8f", 0, 0.0469, 0.1178], ["N", "8f", 0, 0.3071, 0.075]], "relaxed_in": "B3LYP", "starting_structure": "a measured one from the Crystallography Open Database"}, "values": {"lowest_optical_vibration_at_Γ_in_cm⁻¹": 85, "highest_vibration_at_Γ_without_the_longitudinal_shift_in_cm⁻¹": 890}, "notes_on_the_results": {"notes": ["Optical vibrations at Γ in cm⁻¹, each with the element that has the largest share of its kinetic energy: 85 (93% Ta), 87 (93% Ta), 87 (96% Ta), 96 (99% Ta), 98 (97% Ta), 115 (100% Ta), 121 (99% Ta), 124 (98% Ta), 136 (99% Ta), 151 (93% Ta), 165 (90% Ta), 179 (97% Ta), 193 (92% Ta), 208 (100% N), 230 (97% Ta), 257 (83% N), 262 (97% N), 266 (96% Ta), 299 (95% N), 299 (95% N), 301 (91% N), 319 (94% N), 392 (96% N), 404 (96% N), 438 (95% N), 459 (95% N), 492 (97% N), 508 (97% N), 511 (96% N), 520 (98% N), 525 (99% N), 535 (97% N), 554 (97% N), 570 (98% N), 579 (99% N), 600 (99% N), 605 (99% N), 683 (100% N), 688 (99% N), 691 (96% N), 733 (100% N), 776 (99% N), 848 (99% N), 862 (99% N), 890 (100% N). In a polar crystal these are the transverse frequencies.", "Each element's frequency in cm⁻¹, if one of its atoms moved in every primitive cell, all in step, with the other atoms held, as a root mean square over sites and directions: Ta 170 and N 553. That leaves out the forces between an atom and its own copies, the nearest 3.9 Å away, so an atom that moved alone could be far faster. The root mean square of all the frequencies at Γ, with the three acoustic ones as zero, is 450 cm⁻¹."]}, "run_times": {"this_calculation": ["Our DFT code, B3LYP DFPT Γ-point phonons with their ground state (16 atoms, 24 k-points): 15 min on 16 vCPUs (Intel Xeon).", "Our DFT code, r²SCAN DFPT Γ-point phonons with their ground state, 2 runs (16 atoms): 57 s (24 k-points) and 2.5 min (80 k-points) on 16 vCPUs (AMD EPYC).", "Together these used 4.9 vCPU-hours."]}}